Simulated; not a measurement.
{"formula": "La4Ni3O10", "space_group": "I4/mmm", "property": "Bader charges", "method": {"name": "r²SCAN+U (U = 2.4 eV on Ni), with Bader's analysis of the density", "program": "our DFT code", "known_error": "In our tests on over 100 crystals, our DFT code's and VASP's mean charges of an element differed by 0.01 e in the median, and by about 0.3 e at most, in perchlorates, where our DFT code's match a calculation with all the electrons."}, "notes": ["Sites are numbered by element in the order of the structure's list, and are given only where an element's atoms differ by 0.05 e or more.", "A Bader charge is not an oxidation state: in a salt it's usually smaller, and in an alloy it also counts how the atoms share the space.", "Our own script averages the atoms' charges, and gives any maximum of the density on a bond between two like atoms of a non-metal or metalloid to those atoms.", "Electrons between the atoms, as in an electride, count as an atom's unless the density has a maximum there.", "The remaining notes are on the crystal's structure and ground state.", "A measured crystal that otherwise matches it is reported with a distortion to a lower symmetry, which the calculated one lacks.", "A real form can lie above another if it is made at high pressure or temperature. DFT can also misrank two forms, as r²SCAN puts rutile above anatase, and hcp Co above bcc.", "r²SCAN+U can choose the wrong magnetic order, or give one to a crystal that really has none."], "caution": "The crystal's structure or ground state is in some doubt; see the notes after the results.", "structure": {"cell": {"a": 3.845, "c": 27.942}, "sites": [["La", "4e", 0, 0, 0.3017], ["La", "4e", 0, 0, 0.433], ["Ni", "2a", 0, 0, 0], ["Ni", "4e", 0, 0, 0.1397], ["O", "4c", 0, 0.5, 0], ["O", "4e", 0, 0, 0.0682], ["O", "4e", 0, 0, 0.2165], ["O", "8g", 0, 0.5, 0.1392]], "relaxed_in": "r²SCAN+U (U = 2.4 eV on Ni)", "starting_structure": "a calculated one from the Materials Project"}, "values": {"mean_charges_e": {"La": 2.14, "Ni": 1.41, "O": -1.28}, "charges_of_unlike_sites_e": {"La1": 2.1, "La2": 2.18, "Ni1": 1.45, "Ni2": 1.38, "O1": -1.23, "O2": -1.24, "O3": -1.38, "O4": -1.27}, "mean_basin_volumes_Å3": {"La": 17.6, "Ni": 7.2, "O": 11.5}}, "ground_state": {"method": "r²SCAN+U", "program": "our DFT code", "energy_above_hull_meV_per_atom": 12, "magnetic_order": "ferromagnetic", "kind_of_order_is_decided_in_this_method": false}, "notes_on_the_results": {"notes": ["The remaining notes are on the crystal's structure and ground state.", "The crystal lies 12 meV per atom above another structure of this formula, a measured one (COD 1521522) in space group Cmce.", "The magnetic order is undecided, since the lowest states are too close to rank with confidence.", "The Ni ions lie on a symmetry axis and, by a rough count from the net moment, may have their d level partly filled, and no run started from a Jahn–Teller distortion that alternates from ion to ion. So r²SCAN+U could have missed a gap that needs such a distortion, or an order of the orbitals or charges.", "The crystal comes out as a metal with its U, which suits insulators: a U favours moments, and an order of charges or orbitals that would open a gap can be missed."]}, "run_times": {"this_property": ["Our DFT code, r²SCAN+U single point with Bader charges (17 atoms, 484 k-points, spin-polarised): 25 s on 16 vCPUs (AMD EPYC)."]}}